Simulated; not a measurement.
{"formula": "AlSiAsSe", "space_group": "P3m1", "property": "lattice thermal conductivity", "of": {"temperature_K": 300}, "method": {"name": "the phonons' Boltzmann equation with three-phonon, four-phonon and isotope scattering, and wave-like tunnelling between branches, on forces from r²SCAN+rVV10", "program": "The DFT code, phono3py 4.13 and FourPhonon 1.3, with our own scripts for the force constants", "known_error": "In our test of r²SCAN+rVV10 near 300 K on 14 crystals of layers or chains, and none of molecules, it was typically a factor of 1.4 from the measured value, and mostly too high."}, "notes": ["The conductivity is a mean over directions, for the perfect lattice as it is at 0 K, whether or not that survives to this temperature.", "The force constants were fitted to the forces in 150 randomly displaced supercells, with Born charges found by perturbation theory with r²SCAN.", "Across weak bonds the value is the least sure: in three layered crystals, other random supercells moved it by 11 to 24%, and the ratio of the best direction to the worst by up to 37%.", "The strongest bonds set the cubic forces' share, which says little of a loosely held atom.", "The carriers' medians are weighted by the heat that each mode carries, and that of the free path needn't be the product of the other two. These medians follow whichever modes still carry the heat, so more scattering can raise them.", "The carriers' speed along a direction is only its part that way, and the figures that name no direction are of the mean.", "Branches are counted from the lowest at each wavevector.", "The phonons' mesh has 3,969 wavevectors, and a listed mode's share of the heat is that of all its equivalent wavevectors together. The modes nearest Γ also stand for the longer waves that the mesh misses, so their shares, and those of the lowest frequencies, depend on the mesh.", "The grains' walls are taken to scatter every phonon. The values by axis within one grain include tunnelling.", "The crystal is taken as perfectly ordered, and any mixing of its elements on one kind of site, as in a solid solution, would usually lower the conductivity, and greatly if their masses differ widely.", "Wavevectors q are in the reciprocal axes of the conventional cell.", "The remaining notes are on the crystal's structure and ground state.", "The gap in r²SCAN+rVV10 is typically 20 to 30% too narrow, by our tests."], "caution": "Some of these results are doubtful; see the notes after them.", "values": {"conductivity_W_per_m_K": 29, "conductivity_by_axis_W_per_m_K": {"a": 43, "b": 43, "c": 2.4}, "isotopically_pure_conductivity_W_per_m_K": 32, "conductivity_in_100_nm_grains_W_per_m_K": 13, "conductivity_by_axis_within_one_100_nm_grain_W_per_m_K": {"a": 18, "b": 18, "c": 0.99}, "frequency_below_which_heat_is_carried_in_100_nm_grains_cm-1": {"50%": 91, "90%": 140}, "percent_of_heat_by_the_lowest_three_branches_in_100_nm_grains": 60, "lattice_thermal_diffusivity_mm2_per_s": 19, "isochoric_heat_capacity_MJ_per_m3_K": 1.51, "heat_carriers": {"median_free_path_nm": 120, "median_speed_km_per_s": 2.7, "median_lifetime_ps": 41, "percent_of_heat_capacity_that_carries_half_the_heat": 3.0}, "heat_carriers_along_the_best_direction": {"median_speed_km_per_s": 2.3, "median_lifetime_ps": 41, "percent_of_heat_capacity_that_carries_half_the_heat": 2.0}, "heat_carriers_along_the_worst_direction": {"median_speed_km_per_s": 1.3, "median_lifetime_ps": 77, "percent_of_heat_capacity_that_carries_half_the_heat": 0.18}, "frequency_below_which_heat_is_carried_cm-1": {"50%": 69, "90%": 126}, "percent_of_heat_by_frequency_cm-1": {"0 to 20": 6, "20 to 40": 21, "40 to 60": 18, "60 to 80": 13, "80 to 100": 17, "100 to 120": 14, "120 to 140": 7, "140 to 160": 3, "over 160": 2}, "percent_of_heat_by_branch": {"1": 13, "2": 27, "3": 31, "4": 15, "5": 11, "6": 1, "7 to 12": 1}, "modes_that_carry_the_most_heat": [{"branch": 3, "at": "q = (1/21, 0, 0)", "equivalent_wavevectors": 6, "frequency_cm-1": 28, "speed_km_per_s": 5.6, "lifetime_ps": 280, "percent_of_heat": 3.9}, {"branch": 3, "at": "q = (1/21, 0, 1/9)", "equivalent_wavevectors": 6, "frequency_cm-1": 28, "speed_km_per_s": 5.3, "lifetime_ps": 330, "percent_of_heat": 3.6}, {"branch": 3, "at": "q = (1/21, 1/21, 1/9)", "equivalent_wavevectors": 12, "frequency_cm-1": 48, "speed_km_per_s": 5.0, "lifetime_ps": 100, "percent_of_heat": 1.6}, {"branch": 3, "at": "q = (0, 1/21, 1/9)", "equivalent_wavevectors": 6, "frequency_cm-1": 30, "speed_km_per_s": 5.4, "lifetime_ps": 140, "percent_of_heat": 1.6}, {"branch": 2, "at": "q = (1/21, 0, 0)", "equivalent_wavevectors": 6, "frequency_cm-1": 17, "speed_km_per_s": 3.5, "lifetime_ps": 230, "percent_of_heat": 1.2}, {"branch": 2, "at": "q = (0, 1/21, 1/9)", "equivalent_wavevectors": 6, "frequency_cm-1": 17, "speed_km_per_s": 3.2, "lifetime_ps": 300, "percent_of_heat": 1.2}, {"branch": 3, "at": "q = (1/21, 1/21, 0)", "equivalent_wavevectors": 6, "frequency_cm-1": 47, "speed_km_per_s": 5.1, "lifetime_ps": 130, "percent_of_heat": 1.1}, {"branch": 2, "at": "q = (1/21, 1/21, 1/9)", "equivalent_wavevectors": 12, "frequency_cm-1": 31, "speed_km_per_s": 3.6, "lifetime_ps": 130, "percent_of_heat": 1.1}], "heat_capacity_weighted_anharmonic_linewidth_percent_of_frequency": 0.44, "cubic_forces_at_classical_thermal_displacements_percent_of_harmonic": 16, "four_phonon_percent_of_heat_carrying_phonons_scattering": 8, "tunnelling_percent_of_conductivity": 0}, "structure": {"cell": {"a": 3.718, "c": 8.024}, "sites": [["Al", "1a", 0, 0, 0], ["Si", "1a", 0, 0, 0.3026], ["As", "1b", "1/3", "2/3", 0.4363], ["Se", "1c", "2/3", "1/3", 0.8591]], "relaxed_in": "r²SCAN+rVV10", "starting_structure": "a calculated one from the Alexandria database"}, "ground_state": {"method": "r²SCAN+rVV10", "program": "dft", "energy_above_hull_meV_per_atom": 90, "magnetic_order": "none"}, "notes_on_the_results": {"notes": ["The conductivity would be 11% higher without four-phonon scattering, and 11% lower in the relaxation-time approximation.", "Our own correction for the longest sound waves, which phono3py's mesh samples poorly, gives 6% of the conductivity.", "By the fitted force constants, the lowest optical mode at Γ is 69 cm⁻¹, moving the atoms mostly perpendicular to c, with 38% of its kinetic energy on Se, 38% on As, 13% on Si and 11% on Al; and the lowest mode of the waves that double the cell, at A, is 19 cm⁻¹, moving the atoms mostly perpendicular to c, with 38% of its kinetic energy on Se, 35% on As, 13% on Si and 13% on Al. Under 40 cm⁻¹ the fit can be off by tens of cm⁻¹, and can hide a weak instability. A mode can be low because its atoms are heavy, so these shares needn't show which atom is held most loosely.", "A separate calculation of its harmonic spectrum, by frozen waves, found no imaginary mode at its own wavevectors."]}, "run_times": {"this_property": ["Drawing of randomly displaced supercells: 1 s on 4 vCPUs (AMD EPYC).", "r²SCAN+rVV10 single point, 56 runs: from 6 s (32 atoms, 2×2×2 k-mesh) to 43 s (32 atoms, 36 k-points) on 16 vCPUs (Intel Xeon), summing to 14 min.", "r²SCAN+rVV10 single point, 98 runs: from 11 s (16 atoms, 18 k-points) to 35 s (24 atoms, 12 k-points) on 4 vCPUs (Intel Xeon), summing to 38 min.", "r²SCAN DFPT permittivity and Born charges with their ground state (4 atoms, 196 k-points, further k-points of its own for the field's response): 82 s on 4 vCPUs (Intel Xeon).", "phono3py and FourPhonon, phonon Boltzmann transport with three-phonon scattering and randomly sampled four-phonon processes, after a fit of force constants to given forces (4 atoms, 3,969 three-phonon q-points): 5.4 min on 16 vCPUs (AMD EPYC).", "Together these used 7.7 vCPU-hours."]}}